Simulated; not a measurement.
{"material": "amorphous B₁O₀.₉₁N₀.₃₉ on 4H-SiC", "family": "amorphous insulators on GaN and silicon carbide", "design": {"channel": "4H-SiC", "host": "B", "guest": null, "share": 0.4, "nitrogen": 0.3}, "what": "one periodic stack of amorphous B₁O₀.₉₁N₀.₃₉ and 4H-SiC(0001), with two interfaces", "formula": "B58C120H24N26O60Si120", "method": "Quenched from the melt with the learned potential PET-MAD, and partly relaxed in r²SCAN with the channel's inner planes held. The barriers use this stack's line-up, HSE06 edges for the channel, and dielectric-dependent PBE0 edges for the vibrating glass. The channel is two mirrored halves, whose backs are capped with hydrogen and face each other across a gap.", "check_against_measurements": {"summary": "Barriers for holes were compared with 18 photoemission values from three groups, mostly of simple oxides on GaN. A change of insulator within one group's values was 0.63 eV off, against 1.03 eV for predicting no change, but among the metal oxides alone it was hardly better than predicting no change. Barriers for electrons failed the same check (1.6 eV off, no better than no change), and oxynitrides, the interface's own dipole and the other properties are unchecked.", "properties": {"barrier for holes": {"bar": "missed, with an error in a change of 0.63 eV, where 0.5 was allowed and predicting no change gives 1.03", "least_change_taken_as_resolved": "0.65 eV"}}, "failed": {"barrier for electrons": "an error in a change of 1.63 eV, against a bar of 0.50 and 1.60 for predicting no change"}}, "known_limit": "Against 12 measured cases on GaN and SiC, ten of this method's conduction edges were within about 0.8 eV, as often high as low. MgO's was about 3 eV too low, and that of an oxide of Al and Ti 1.5 eV too high. So a change in the barrier for electrons between insulators was no better than predicting none.", "caveats": ["By our own rule, a cell is partly crystallised if its cations' strongest Bragg peak is over half a perfect crystal's. Glassy ones have 0.15 to 0.4 of it, and some lie between.", "The hybrid's gaps of these glasses can miss those of real films by about 2 eV either way. Silica's is 9.9 eV against a measured 8.9 (Afanas'ev and Stesmans, 2000), and MgO's barriers on GaN are 2.3 eV for holes and 0.1 for electrons, against a measured 1.2 and 2.8 (Supardan and colleagues, 2019)."], "quench_ps": 13.8, "partly_crystallised": false, "strongest_bragg_peak_of_the_cations": 0.256, "barriers_ev": {"electrons": 4.035, "holes": 0.935}, "r2scan_gap_at_one_k_point_ev": 0.75, "largest_force_left_ev_angstrom": 0.091, "structure_from_learned_potential": {"lattice_angstrom": [[9.228, 5.328, 0.0], [-9.228, 5.328, 0.0], [0.0, 0.0, 48.873]], "sites_fractional": [["Si", 0.9937, 0.4933, 0.5615], ["Si", 0.1672, 0.8369, 0.5597], ["Si", 0.993, 0.0026, 0.5619], ["Si", 0.1796, 0.3434, 0.5619], ["Si", 0.3347, 0.674, 0.5601], ["Si", 0.3277, 0.16, 0.561], ["Si", 0.4977, 0.5015, 0.5592], ["Si", 0.6548, 0.8344, 0.5616], ["Si", 0.5051, 0.0125, 0.5586], ["Si", 0.6637, 0.3321, 0.5588], ["Si", 0.8205, 0.6619, 0.5616], ["Si", 0.8416, 0.171, 0.5596], ["C", 0.1616, 0.6649, 0.5494], ["C", 0.3334, 0.0015, 0.5464], ["C", 0.1648, 0.1682, 0.5493], ["C", 0.3354, 0.5072, 0.5472], ["C", 0.497, 0.8402, 0.5471], ["C", 0.4947, 0.3305, 0.5479], ["C", 0.6623, 0.6708, 0.5477], ["C", 0.8269, 0.9973, 0.5483], ["C", 0.6742, 0.1722, 0.5464], ["C", 0.8311, 0.5011, 0.5484], ["C", 0.9944, 0.8331, 0.5503], ["C", 0.0083, 0.3374, 0.5477], ["Si", 0.1655, 0.6658, 0.5096], ["Si", 0.3335, 0.0005, 0.5085], ["Si", 0.1662, 0.1672, 0.5097], ["Si", 0.3333, 0.5011, 0.5089], ["Si", 0.4998, 0.8345, 0.5088], ["Si", 0.4985, 0.3322, 0.5091], ["Si", 0.6661, 0.668, 0.5092], ["Si", 0.8317, 0.999, 0.5094], ["Si", 0.6684, 0.1675, 0.5084], ["Si", 0.8332, 0.5004, 0.5093], ["Si", 0.9984, 0.8333, 0.51], ["Si", 0.0022, 0.3343, 0.5092], ["C", 0.1667, 0.5, 0.4964], ["C", 0.3333, 0.8333, 0.4964], ["C", 0.1667, 1.0, 0.4964], ["C", 0.3333, 0.3333, 0.4964], ["C", 0.5, 0.6667, 0.4964], ["C", 0.5, 0.1667, 0.4964], ["C", 0.6667, 0.5, 0.4964], ["C", 0.8333, 0.8333, 0.4964], ["C", 0.6667, 1.0, 0.4964], ["C", 0.8333, 0.3333, 0.4964], ["C", 0.0, 0.6667, 0.4964], ["C", 0.0, 0.1667, 0.4964], ["Si", 0.1667, 0.5, 0.4577], ["Si", 0.3333, 0.8333, 0.4577], ["Si", 0.1667, 1.0, 0.4577], ["Si", 0.3333, 0.3333, 0.4577], ["Si", 0.5, 0.6667, 0.4577], ["Si", 0.5, 0.1667, 0.4577], ["Si", 0.6667, 0.5, 0.4577], ["Si", 0.8333, 0.8333, 0.4577], ["Si", 0.6667, 1.0, 0.4577], ["Si", 0.8333, 0.3333, 0.4577], ["Si", 0.0, 0.6667, 0.4577], ["Si", 0.0, 0.1667, 0.4577], ["C", 0.1667, 0.6667, 0.4448], ["C", 0.3333, 0.0, 0.4448], ["C", 0.1667, 0.1667, 0.4448], ["C", 0.3333, 0.5, 0.4448], ["C", 0.5, 0.8333, 0.4448], ["C", 0.5, 0.3333, 0.4448], ["C", 0.6667, 0.6667, 0.4448], ["C", 0.8333, 0.0, 0.4448], ["C", 0.6667, 0.1667, 0.4448], ["C", 0.8333, 0.5, 0.4448], ["C", 0.0, 0.8333, 0.4448], ["C", 0.0, 0.3333, 0.4448], ["Si", 0.1667, 0.6667, 0.4062], ["Si", 0.3333, 0.0, 0.4062], ["Si", 0.1667, 0.1667, 0.4062], ["Si", 0.3333, 0.5, 0.4062], ["Si", 0.5, 0.8333, 0.4062], ["Si", 0.5, 0.3333, 0.4062], ["Si", 0.6667, 0.6667, 0.4062], ["Si", 0.8333, 0.0, 0.4062], ["Si", 0.6667, 0.1667, 0.4062], ["Si", 0.8333, 0.5, 0.4062], ["Si", 0.0, 0.8333, 0.4062], ["Si", 0.0, 0.3333, 0.4062], ["C", 1.0, 0.5, 0.3934], ["C", 0.1667, 0.8333, 0.3934], ["C", 0.0, 0.0, 0.3934], ["C", 0.1667, 0.3333, 0.3934], ["C", 0.3333, 0.6667, 0.3934], ["C", 0.3333, 0.1667, 0.3934], ["C", 0.5, 0.5, 0.3934], ["C", 0.6667, 0.8333, 0.3934], ["C", 0.5, 1.0, 0.3934], ["C", 0.6667, 0.3333, 0.3934], ["C", 0.8333, 0.6667, 0.3934], ["C", 0.8333, 0.1667, 0.3934], ["Si", 1.0, 0.5, 0.3547], ["Si", 0.1667, 0.8333, 0.3547], ["Si", 0.0, 0.0, 0.3547], ["Si", 0.1667, 0.3333, 0.3547], ["Si", 0.3333, 0.6667, 0.3547], ["Si", 0.3333, 0.1667, 0.3547], ["Si", 0.5, 0.5, 0.3547], ["Si", 0.6667, 0.8333, 0.3547], ["Si", 0.5, 1.0, 0.3547], ["Si", 0.6667, 0.3333, 0.3547], ["Si", 0.8333, 0.6667, 0.3547], ["Si", 0.8333, 0.1667, 0.3547], ["C", 0.1667, 0.6667, 0.3417], ["C", 0.3333, 0.0, 0.3417], ["C", 0.1667, 0.1667, 0.3417], ["C", 0.3333, 0.5, 0.3417], ["C", 0.5, 0.8333, 0.3417], ["C", 0.5, 0.3333, 0.3417], ["C", 0.6667, 0.6667, 0.3417], ["C", 0.8333, 0.0, 0.3417], ["C", 0.6667, 0.1667, 0.3417], ["C", 0.8333, 0.5, 0.3417], ["C", 0.0, 0.8333, 0.3417], ["C", 0.0, 0.3333, 0.3417], ["H", 0.1667, 0.6667, 0.3199], ["H", 0.3333, 0.0, 0.3199], ["H", 0.1667, 0.1667, 0.3199], ["H", 0.3333, 0.5, 0.3199], ["H", 0.5, 0.8333, 0.3199], ["H", 0.5, 0.3333, 0.3199], ["H", 0.6667, 0.6667, 0.3199], ["H", 0.8333, 0.0, 0.3199], ["H", 0.6667, 0.1667, 0.3199], ["H", 0.8333, 0.5, 0.3199], ["H", 0.0, 0.8333, 0.3199], ["H", 0.0, 0.3333, 0.3199], ["Si", 0.0007, 0.5042, 0.0012], ["Si", 0.1624, 0.8247, 0.0017], ["Si", 0.0005, 0.0013, 0.9982], ["Si", 0.1727, 0.345, 0.0004], ["Si", 0.3351, 0.6654, 0.003], ["Si", 0.3258, 0.1509, 0.9992], ["Si", 0.5019, 0.5023, 0.0015], ["Si", 0.6619, 0.8338, 1.0], ["Si", 0.4972, 0.9909, 0.0005], ["Si", 0.6704, 0.3349, 0.9999], ["Si", 0.8325, 0.6685, 0.0002], ["Si", 0.8367, 0.1783, 0.9988], ["C", 0.1669, 0.664, 0.0142], ["C", 0.3313, 0.9931, 0.013], ["C", 0.1676, 0.1691, 0.0107], ["C", 0.3383, 0.501, 0.0147], ["C", 0.5001, 0.8319, 0.0153], ["C", 0.4964, 0.3278, 0.0098], ["C", 0.6671, 0.6689, 0.0124], ["C", 0.8335, 0.004, 0.0098], ["C", 0.664, 0.1646, 0.012], ["C", 0.8318, 0.5019, 0.014], ["C", 0.999, 0.8354, 0.0131], ["C", 0.0031, 0.3372, 0.0132], ["Si", 0.1662, 0.666, 0.0523], ["Si", 0.3331, 0.9988, 0.0518], ["Si", 0.1667, 0.1669, 0.0509], ["Si", 0.3343, 0.5002, 0.0526], ["Si", 0.5002, 0.8333, 0.0527], ["Si", 0.4992, 0.3318, 0.051], ["Si", 0.6669, 0.6674, 0.0516], ["Si", 0.8335, 0.0011, 0.0506], ["Si", 0.6665, 0.1662, 0.0512], ["Si", 0.8332, 0.5004, 0.052], ["Si", 0.9996, 0.8339, 0.0516], ["Si", 0.0004, 0.334, 0.0517], ["C", 0.1667, 0.5, 0.0643], ["C", 0.3333, 0.8333, 0.0643], ["C", 0.1667, 1.0, 0.0643], ["C", 0.3333, 0.3333, 0.0643], ["C", 0.5, 0.6667, 0.0643], ["C", 0.5, 0.1667, 0.0643], ["C", 0.6667, 0.5, 0.0643], ["C", 0.8333, 0.8333, 0.0643], ["C", 0.6667, 1.0, 0.0643], ["C", 0.8333, 0.3333, 0.0643], ["C", 0.0, 0.6667, 0.0643], ["C", 0.0, 0.1667, 0.0643], ["Si", 0.1667, 0.5, 0.103], ["Si", 0.3333, 0.8333, 0.103], ["Si", 0.1667, 1.0, 0.103], ["Si", 0.3333, 0.3333, 0.103], ["Si", 0.5, 0.6667, 0.103], ["Si", 0.5, 0.1667, 0.103], ["Si", 0.6667, 0.5, 0.103], ["Si", 0.8333, 0.8333, 0.103], ["Si", 0.6667, 1.0, 0.103], ["Si", 0.8333, 0.3333, 0.103], ["Si", 0.0, 0.6667, 0.103], ["Si", 0.0, 0.1667, 0.103], ["C", 0.1667, 0.6667, 0.1159], ["C", 0.3333, 0.0, 0.1159], ["C", 0.1667, 0.1667, 0.1159], ["C", 0.3333, 0.5, 0.1159], ["C", 0.5, 0.8333, 0.1159], ["C", 0.5, 0.3333, 0.1159], ["C", 0.6667, 0.6667, 0.1159], ["C", 0.8333, 0.0, 0.1159], ["C", 0.6667, 0.1667, 0.1159], ["C", 0.8333, 0.5, 0.1159], ["C", 0.0, 0.8333, 0.1159], ["C", 0.0, 0.3333, 0.1159], ["Si", 0.1667, 0.6667, 0.1546], ["Si", 0.3333, 0.0, 0.1546], ["Si", 0.1667, 0.1667, 0.1546], ["Si", 0.3333, 0.5, 0.1546], ["Si", 0.5, 0.8333, 0.1546], ["Si", 0.5, 0.3333, 0.1546], ["Si", 0.6667, 0.6667, 0.1546], ["Si", 0.8333, 0.0, 0.1546], ["Si", 0.6667, 0.1667, 0.1546], ["Si", 0.8333, 0.5, 0.1546], ["Si", 0.0, 0.8333, 0.1546], ["Si", 0.0, 0.3333, 0.1546], ["C", 1.0, 0.5, 0.1673], ["C", 0.1667, 0.8333, 0.1673], ["C", 0.0, 0.0, 0.1673], ["C", 0.1667, 0.3333, 0.1673], ["C", 0.3333, 0.6667, 0.1673], ["C", 0.3333, 0.1667, 0.1673], ["C", 0.5, 0.5, 0.1673], ["C", 0.6667, 0.8333, 0.1673], ["C", 0.5, 1.0, 0.1673], ["C", 0.6667, 0.3333, 0.1673], ["C", 0.8333, 0.6667, 0.1673], ["C", 0.8333, 0.1667, 0.1673], ["Si", 1.0, 0.5, 0.2061], ["Si", 0.1667, 0.8333, 0.2061], ["Si", 0.0, 0.0, 0.2061], ["Si", 0.1667, 0.3333, 0.2061], ["Si", 0.3333, 0.6667, 0.2061], ["Si", 0.3333, 0.1667, 0.2061], ["Si", 0.5, 0.5, 0.2061], ["Si", 0.6667, 0.8333, 0.2061], ["Si", 0.5, 1.0, 0.2061], ["Si", 0.6667, 0.3333, 0.2061], ["Si", 0.8333, 0.6667, 0.2061], ["Si", 0.8333, 0.1667, 0.2061], ["C", 0.1667, 0.6667, 0.219], ["C", 0.3333, 0.0, 0.219], ["C", 0.1667, 0.1667, 0.219], ["C", 0.3333, 0.5, 0.219], ["C", 0.5, 0.8333, 0.219], ["C", 0.5, 0.3333, 0.219], ["C", 0.6667, 0.6667, 0.219], ["C", 0.8333, 0.0, 0.219], ["C", 0.6667, 0.1667, 0.219], ["C", 0.8333, 0.5, 0.219], ["C", 0.0, 0.8333, 0.219], ["C", 0.0, 0.3333, 0.219], ["H", 0.1667, 0.6667, 0.2409], ["H", 0.3333, 0.0, 0.2409], ["H", 0.1667, 0.1667, 0.2409], ["H", 0.3333, 0.5, 0.2409], ["H", 0.5, 0.8333, 0.2409], ["H", 0.5, 0.3333, 0.2409], ["H", 0.6667, 0.6667, 0.2409], ["H", 0.8333, 0.0, 0.2409], ["H", 0.6667, 0.1667, 0.2409], ["H", 0.8333, 0.5, 0.2409], ["H", 0.0, 0.8333, 0.2409], ["H", 0.0, 0.3333, 0.2409], ["O", 0.6034, 0.7137, 0.8468], ["O", 0.0195, 0.3462, 0.8473], ["N", 0.299, 0.362, 0.6858], ["B", 0.3821, 0.0043, 0.8099], ["B", 0.4807, 0.7965, 0.6069], ["O", 0.5148, 0.5146, 0.966], ["B", 0.9193, 0.7476, 0.724], ["O", 0.1061, 0.5733, 0.7473], ["O", 0.1269, 0.3893, 0.6571], ["B", 0.3958, 0.0349, 0.7594], ["O", 0.9677, 0.4573, 0.5949], ["O", 0.6514, 0.311, 0.5922], ["O", 0.2453, 0.0212, 0.708], ["O", 0.506, 0.8695, 0.7413], ["O", 0.4865, 0.8416, 0.8301], ["O", 0.553, 0.6423, 0.6732], ["O", 0.4541, 0.1263, 0.7376], ["B", 0.1904, 0.3154, 0.7947], ["B", 0.3599, 0.1922, 0.9444], ["B", 0.8813, 0.7785, 0.8217], ["B", 0.2465, 0.3675, 0.7126], ["B", 0.9544, 0.8665, 0.6771], ["O", 0.6114, 0.0216, 0.8656], ["O", 0.4007, 0.5967, 0.8192], ["O", 0.1688, 0.4335, 0.7192], ["O", 0.3869, 0.7011, 0.7768], ["B", 0.9501, 0.1189, 0.6081], ["N", 0.8607, 0.8629, 0.8433], ["B", 0.7191, 0.0257, 0.8828], ["B", 0.1836, 0.9333, 0.9529], ["B", 0.6139, 0.1855, 0.7876], ["B", 0.4771, 0.4208, 0.9472], ["O", 0.4802, 0.9399, 0.9676], ["B", 0.4996, 0.7664, 0.7594], ["N", 0.0256, 0.7289, 0.7714], ["B", 0.0434, 0.4565, 0.8632], ["B", 0.8894, 0.7348, 0.7728], ["B", 0.0332, 0.6473, 0.7475], ["B", 0.3609, 0.4456, 0.6095], ["B", 0.5897, 0.9519, 0.6464], ["B", 0.2626, 0.409, 0.6602], ["O", 0.9786, 0.0202, 0.5952], ["O", 0.0617, 0.2792, 0.9177], ["B", 0.8445, 0.3653, 0.9631], ["B", 0.8095, 0.8843, 0.9073], ["B", 0.4203, 0.8282, 0.7192], ["O", 0.7796, 0.7504, 0.9203], ["B", 0.2075, 0.016, 0.6528], ["N", 0.712, 0.0509, 0.6569], ["O", 0.6205, 0.8239, 0.9668], ["O", 0.8236, 0.7506, 0.796], ["N", 0.8521, 0.6707, 0.9653], ["B", 0.4846, 0.812, 0.9639], ["O", 0.6422, 0.5832, 0.635], ["O", 0.443, 0.2461, 0.6974], ["B", 0.0651, 0.2499, 0.8415], ["B", 0.9078, 0.3265, 0.6084], ["O", 0.3129, 0.1236, 0.5947], ["O", 0.2415, 0.5252, 0.927], ["O", 0.7406, 0.2783, 0.7893], ["B", 0.7419, 0.1833, 0.6438], ["B", 0.3281, 0.8607, 0.6426], ["O", 0.278, 0.1603, 0.6594], ["O", 0.1654, 0.2833, 0.8216], ["O", 0.622, 0.1891, 0.6328], ["O", 0.6758, 0.7623, 0.7122], ["N", 0.9847, 0.8701, 0.7056], ["O", 0.227, 0.3707, 0.5955], ["N", 0.1348, 0.8007, 0.9667], ["B", 0.0736, 0.797, 0.9134], ["B", 0.5958, 0.1816, 0.6058], ["O", 0.1989, 0.3968, 0.9681], ["O", 0.1522, 0.1993, 0.7778], ["O", 0.4506, 0.0374, 0.8347], ["O", 0.6157, 0.8328, 0.5955], ["O", 0.2502, 0.7615, 0.663], ["B", 0.1133, 0.9837, 0.7184], ["O", 0.8106, 0.7939, 0.6696], ["O", 0.0675, 0.5945, 0.8552], ["B", 0.1726, 0.1852, 0.7509], ["N", 0.977, 0.5104, 0.9654], ["O", 0.6076, 0.7344, 0.7593], ["N", 0.8141, 0.1504, 0.897], ["O", 0.2664, 0.2929, 0.7338], ["N", 0.4314, 0.3126, 0.9297], ["B", 0.1714, 0.8431, 0.7797], ["O", 0.7051, 0.3476, 0.9664], ["B", 0.9876, 0.6557, 0.9582], ["N", 0.726, 0.8872, 0.8846], ["O", 0.9696, 0.6513, 0.7233], ["B", 0.0008, 0.9943, 0.8476], ["B", 0.1209, 0.8815, 0.8267], ["B", 0.3845, 0.1306, 0.7145], ["B", 0.9299, 0.1535, 0.9103], ["B", 0.3437, 0.2551, 0.6804], ["O", 0.0128, 0.0106, 0.9646], ["O", 0.191, 0.8616, 0.5927], ["N", 0.9251, 0.0148, 0.9186], ["N", 0.2971, 0.0863, 0.9631], ["O", 0.3551, 0.699, 0.5937], ["N", 0.2287, 0.9029, 0.8065], ["N", 0.3533, 0.6691, 0.9676], ["O", 0.852, 0.2394, 0.9667], ["B", 0.119, 0.422, 0.9127], ["B", 0.0994, 0.628, 0.8827], ["O", 0.5216, 0.0487, 0.592], ["N", 0.4635, 0.8555, 0.6329], ["N", 0.4971, 0.5016, 0.5944], ["O", 0.0957, 0.046, 0.7415], ["O", 0.0095, 0.1659, 0.6335], ["B", 0.4995, 0.7214, 0.8324], ["B", 0.7027, 0.7473, 0.739], ["B", 0.6395, 0.57, 0.6074], ["N", 0.2888, 0.6943, 0.7119], ["N", 0.8773, 0.1892, 0.5945], ["N", 0.8251, 0.7334, 0.7465], ["O", 0.772, 0.6306, 0.5942], ["B", 0.5249, 0.566, 0.6492], ["B", 0.3461, 0.5832, 0.7938], ["B", 0.6858, 0.7361, 0.6849], ["O", 0.9937, 0.7537, 0.826], ["O", 0.0065, 0.1209, 0.8551], ["B", 0.5219, 0.9676, 0.8445], ["O", 0.2505, 0.4504, 0.7836], ["O", 0.0635, 0.9283, 0.6581], ["O", 0.4408, 0.9078, 0.6953], ["N", 0.4683, 0.0767, 0.7857], ["B", 0.8428, 0.7017, 0.9376], ["O", 0.1397, 0.7645, 0.8936], ["B", 0.7283, 0.8228, 0.8584], ["B", 0.0074, 0.2847, 0.6444], ["B", 0.3137, 0.7785, 0.6874], ["O", 0.2652, 0.9093, 0.7578], ["B", 0.0172, 0.9919, 0.9364], ["N", 0.0734, 0.488, 0.8923], ["B", 0.1843, 0.564, 0.7258], ["B", 0.2703, 0.9896, 0.6066], ["N", 0.1144, 0.9356, 0.9268], ["N", 0.2892, 0.9665, 0.6354], ["B", 0.2638, 0.53, 0.9541], ["N", 0.8859, 0.3071, 0.6381], ["O", 0.9564, 0.6723, 0.9265], ["O", 0.128, 0.9957, 0.8414], ["N", 0.3754, 0.4733, 0.6391]]}, "structure_after_r2scan": {"lattice_angstrom": [[9.228, 5.328, 0.0], [-9.228, 5.328, 0.0], [0.0, 0.0, 48.873]], "sites_fractional": [["Si", 0.9941, 0.4913, 0.5615], ["Si", 0.1669, 0.8341, 0.5602], ["Si", 0.9933, 0.0003, 0.5619], ["Si", 0.1809, 0.3413, 0.5625], ["Si", 0.3355, 0.6722, 0.5604], ["Si", 0.3267, 0.1555, 0.562], ["Si", 0.4986, 0.4996, 0.5596], ["Si", 0.6561, 0.8324, 0.5614], ["Si", 0.5047, 0.0095, 0.5589], ["Si", 0.6634, 0.3296, 0.5593], ["Si", 0.8216, 0.6604, 0.5615], ["Si", 0.8423, 0.1691, 0.5598], ["C", 0.1622, 0.6631, 0.5495], ["C", 0.333, 0.9988, 0.5466], ["C", 0.1654, 0.1661, 0.5496], ["C", 0.3361, 0.5056, 0.5473], ["C", 0.4976, 0.8384, 0.547], ["C", 0.4941, 0.3278, 0.5483], ["C", 0.6629, 0.6688, 0.5475], ["C", 0.8276, 0.9958, 0.5481], ["C", 0.674, 0.1701, 0.5466], ["C", 0.8312, 0.499, 0.5484], ["C", 0.9949, 0.8313, 0.5501], ["C", 0.009, 0.3359, 0.5477], ["Si", 0.1656, 0.6653, 0.5098], ["Si", 0.3335, 0.0001, 0.5088], ["Si", 0.1665, 0.1669, 0.51], ["Si", 0.3334, 0.5009, 0.5091], ["Si", 0.4998, 0.8343, 0.5089], ["Si", 0.4981, 0.3314, 0.5094], ["Si", 0.666, 0.6676, 0.5092], ["Si", 0.8317, 0.9987, 0.5094], ["Si", 0.6684, 0.1672, 0.5087], ["Si", 0.8331, 0.4998, 0.5095], ["Si", 0.9984, 0.8329, 0.5101], ["Si", 0.0026, 0.3342, 0.5094], ["C", 0.1667, 0.5, 0.4964], ["C", 0.3333, 0.8333, 0.4964], ["C", 0.1667, 1.0, 0.4964], ["C", 0.3333, 0.3333, 0.4964], ["C", 0.5, 0.6667, 0.4964], ["C", 0.5, 0.1667, 0.4964], ["C", 0.6667, 0.5, 0.4964], ["C", 0.8333, 0.8333, 0.4964], ["C", 0.6667, 1.0, 0.4964], ["C", 0.8333, 0.3333, 0.4964], ["C", 0.0, 0.6667, 0.4964], ["C", 0.0, 0.1667, 0.4964], ["Si", 0.1667, 0.5, 0.4577], ["Si", 0.3333, 0.8333, 0.4577], ["Si", 0.1667, 1.0, 0.4577], ["Si", 0.3333, 0.3333, 0.4577], ["Si", 0.5, 0.6667, 0.4577], ["Si", 0.5, 0.1667, 0.4577], ["Si", 0.6667, 0.5, 0.4577], ["Si", 0.8333, 0.8333, 0.4577], ["Si", 0.6667, 1.0, 0.4577], ["Si", 0.8333, 0.3333, 0.4577], ["Si", 0.0, 0.6667, 0.4577], ["Si", 0.0, 0.1667, 0.4577], ["C", 0.1667, 0.6667, 0.4448], ["C", 0.3333, 0.0, 0.4448], ["C", 0.1667, 0.1667, 0.4448], ["C", 0.3333, 0.5, 0.4448], ["C", 0.5, 0.8333, 0.4448], ["C", 0.5, 0.3333, 0.4448], ["C", 0.6667, 0.6667, 0.4448], ["C", 0.8333, 0.0, 0.4448], ["C", 0.6667, 0.1667, 0.4448], ["C", 0.8333, 0.5, 0.4448], ["C", 0.0, 0.8333, 0.4448], ["C", 0.0, 0.3333, 0.4448], ["Si", 0.1667, 0.6667, 0.4062], ["Si", 0.3333, 0.0, 0.4062], ["Si", 0.1667, 0.1667, 0.4062], ["Si", 0.3333, 0.5, 0.4062], ["Si", 0.5, 0.8333, 0.4062], ["Si", 0.5, 0.3333, 0.4062], ["Si", 0.6667, 0.6667, 0.4062], ["Si", 0.8333, 0.0, 0.4062], ["Si", 0.6667, 0.1667, 0.4062], ["Si", 0.8333, 0.5, 0.4062], ["Si", 0.0, 0.8333, 0.4062], ["Si", 0.0, 0.3333, 0.4062], ["C", 1.0, 0.5, 0.3934], ["C", 0.1667, 0.8333, 0.3934], ["C", 0.0, 0.0, 0.3934], ["C", 0.1667, 0.3333, 0.3934], ["C", 0.3333, 0.6667, 0.3934], ["C", 0.3333, 0.1667, 0.3934], ["C", 0.5, 0.5, 0.3934], ["C", 0.6667, 0.8333, 0.3934], ["C", 0.5, 1.0, 0.3934], ["C", 0.6667, 0.3333, 0.3934], ["C", 0.8333, 0.6667, 0.3934], ["C", 0.8333, 0.1667, 0.3934], ["Si", 1.0, 0.5, 0.3547], ["Si", 0.1667, 0.8333, 0.3547], ["Si", 0.0, 0.0, 0.3547], ["Si", 0.1667, 0.3333, 0.3547], ["Si", 0.3333, 0.6667, 0.3547], ["Si", 0.3333, 0.1667, 0.3547], ["Si", 0.5, 0.5, 0.3547], ["Si", 0.6667, 0.8333, 0.3547], ["Si", 0.5, 1.0, 0.3547], ["Si", 0.6667, 0.3333, 0.3547], ["Si", 0.8333, 0.6667, 0.3547], ["Si", 0.8333, 0.1667, 0.3547], ["C", 0.1667, 0.6667, 0.3417], ["C", 0.3333, 0.0, 0.3417], ["C", 0.1667, 0.1667, 0.3417], ["C", 0.3333, 0.5, 0.3417], ["C", 0.5, 0.8333, 0.3417], ["C", 0.5, 0.3333, 0.3417], ["C", 0.6667, 0.6667, 0.3417], ["C", 0.8333, 0.0, 0.3417], ["C", 0.6667, 0.1667, 0.3417], ["C", 0.8333, 0.5, 0.3417], ["C", 0.0, 0.8333, 0.3417], ["C", 0.0, 0.3333, 0.3417], ["H", 0.1667, 0.6667, 0.3199], ["H", 0.3333, 0.0, 0.3199], ["H", 0.1667, 0.1667, 0.3199], ["H", 0.3333, 0.5, 0.3199], ["H", 0.5, 0.8333, 0.3199], ["H", 0.5, 0.3333, 0.3199], ["H", 0.6667, 0.6667, 0.3199], ["H", 0.8333, 0.0, 0.3199], ["H", 0.6667, 0.1667, 0.3199], ["H", 0.8333, 0.5, 0.3199], ["H", 0.0, 0.8333, 0.3199], ["H", 0.0, 0.3333, 0.3199], ["Si", 0.0006, 0.5024, 0.0007], ["Si", 0.1624, 0.8239, 0.0013], ["Si", 0.002, 0.0012, 0.9976], ["Si", 0.1725, 0.3446, 0.9998], ["Si", 0.3348, 0.6648, 0.0024], ["Si", 0.3268, 0.1504, 0.9986], ["Si", 0.5013, 0.501, 0.0008], ["Si", 0.6624, 0.8333, 0.9996], ["Si", 0.4975, 0.9906, 0.0003], ["Si", 0.671, 0.3345, 0.9995], ["Si", 0.8326, 0.668, 1.0], ["Si", 0.8366, 0.1767, 0.9985], ["C", 0.1667, 0.6628, 0.0141], ["C", 0.3316, 0.9927, 0.013], ["C", 0.1683, 0.1692, 0.0105], ["C", 0.3383, 0.5004, 0.0144], ["C", 0.5006, 0.8315, 0.0152], ["C", 0.4973, 0.3277, 0.0098], ["C", 0.6665, 0.6678, 0.0122], ["C", 0.8343, 0.0031, 0.0097], ["C", 0.6641, 0.1639, 0.012], ["C", 0.8322, 0.5012, 0.0139], ["C", 0.9993, 0.8353, 0.0131], ["C", 0.003, 0.3358, 0.0132], ["Si", 0.1661, 0.6656, 0.0521], ["Si", 0.333, 0.9985, 0.0516], ["Si", 0.1668, 0.1671, 0.0506], ["Si", 0.3344, 0.5001, 0.0523], ["Si", 0.5001, 0.833, 0.0525], ["Si", 0.4992, 0.3317, 0.0508], ["Si", 0.6666, 0.6672, 0.0514], ["Si", 0.8335, 0.0008, 0.0504], ["Si", 0.6662, 0.1658, 0.051], ["Si", 0.8332, 0.5003, 0.0517], ["Si", 0.9996, 0.8339, 0.0514], ["Si", 0.0005, 0.3338, 0.0515], ["C", 0.1667, 0.5, 0.0643], ["C", 0.3333, 0.8333, 0.0643], ["C", 0.1667, 1.0, 0.0643], ["C", 0.3333, 0.3333, 0.0643], ["C", 0.5, 0.6667, 0.0643], ["C", 0.5, 0.1667, 0.0643], ["C", 0.6667, 0.5, 0.0643], ["C", 0.8333, 0.8333, 0.0643], ["C", 0.6667, 1.0, 0.0643], ["C", 0.8333, 0.3333, 0.0643], ["C", 0.0, 0.6667, 0.0643], ["C", 0.0, 0.1667, 0.0643], ["Si", 0.1667, 0.5, 0.103], ["Si", 0.3333, 0.8333, 0.103], ["Si", 0.1667, 1.0, 0.103], ["Si", 0.3333, 0.3333, 0.103], ["Si", 0.5, 0.6667, 0.103], ["Si", 0.5, 0.1667, 0.103], ["Si", 0.6667, 0.5, 0.103], ["Si", 0.8333, 0.8333, 0.103], ["Si", 0.6667, 1.0, 0.103], ["Si", 0.8333, 0.3333, 0.103], ["Si", 0.0, 0.6667, 0.103], ["Si", 0.0, 0.1667, 0.103], ["C", 0.1667, 0.6667, 0.1159], ["C", 0.3333, 0.0, 0.1159], ["C", 0.1667, 0.1667, 0.1159], ["C", 0.3333, 0.5, 0.1159], ["C", 0.5, 0.8333, 0.1159], ["C", 0.5, 0.3333, 0.1159], ["C", 0.6667, 0.6667, 0.1159], ["C", 0.8333, 0.0, 0.1159], ["C", 0.6667, 0.1667, 0.1159], ["C", 0.8333, 0.5, 0.1159], ["C", 0.0, 0.8333, 0.1159], ["C", 0.0, 0.3333, 0.1159], ["Si", 0.1667, 0.6667, 0.1546], ["Si", 0.3333, 0.0, 0.1546], ["Si", 0.1667, 0.1667, 0.1546], ["Si", 0.3333, 0.5, 0.1546], ["Si", 0.5, 0.8333, 0.1546], ["Si", 0.5, 0.3333, 0.1546], ["Si", 0.6667, 0.6667, 0.1546], ["Si", 0.8333, 0.0, 0.1546], ["Si", 0.6667, 0.1667, 0.1546], ["Si", 0.8333, 0.5, 0.1546], ["Si", 0.0, 0.8333, 0.1546], ["Si", 0.0, 0.3333, 0.1546], ["C", 1.0, 0.5, 0.1673], ["C", 0.1667, 0.8333, 0.1673], ["C", 0.0, 0.0, 0.1673], ["C", 0.1667, 0.3333, 0.1673], ["C", 0.3333, 0.6667, 0.1673], ["C", 0.3333, 0.1667, 0.1673], ["C", 0.5, 0.5, 0.1673], ["C", 0.6667, 0.8333, 0.1673], ["C", 0.5, 1.0, 0.1673], ["C", 0.6667, 0.3333, 0.1673], ["C", 0.8333, 0.6667, 0.1673], ["C", 0.8333, 0.1667, 0.1673], ["Si", 1.0, 0.5, 0.2061], ["Si", 0.1667, 0.8333, 0.2061], ["Si", 0.0, 0.0, 0.2061], ["Si", 0.1667, 0.3333, 0.2061], ["Si", 0.3333, 0.6667, 0.2061], ["Si", 0.3333, 0.1667, 0.2061], ["Si", 0.5, 0.5, 0.2061], ["Si", 0.6667, 0.8333, 0.2061], ["Si", 0.5, 1.0, 0.2061], ["Si", 0.6667, 0.3333, 0.2061], ["Si", 0.8333, 0.6667, 0.2061], ["Si", 0.8333, 0.1667, 0.2061], ["C", 0.1667, 0.6667, 0.219], ["C", 0.3333, 0.0, 0.219], ["C", 0.1667, 0.1667, 0.219], ["C", 0.3333, 0.5, 0.219], ["C", 0.5, 0.8333, 0.219], ["C", 0.5, 0.3333, 0.219], ["C", 0.6667, 0.6667, 0.219], ["C", 0.8333, 0.0, 0.219], ["C", 0.6667, 0.1667, 0.219], ["C", 0.8333, 0.5, 0.219], ["C", 0.0, 0.8333, 0.219], ["C", 0.0, 0.3333, 0.219], ["H", 0.1667, 0.6667, 0.2409], ["H", 0.3333, 0.0, 0.2409], ["H", 0.1667, 0.1667, 0.2409], ["H", 0.3333, 0.5, 0.2409], ["H", 0.5, 0.8333, 0.2409], ["H", 0.5, 0.3333, 0.2409], ["H", 0.6667, 0.6667, 0.2409], ["H", 0.8333, 0.0, 0.2409], ["H", 0.6667, 0.1667, 0.2409], ["H", 0.8333, 0.5, 0.2409], ["H", 0.0, 0.8333, 0.2409], ["H", 0.0, 0.3333, 0.2409], ["O", 0.6061, 0.7616, 0.8433], ["O", 0.9591, 0.3221, 0.8492], ["N", 0.2883, 0.341, 0.6867], ["B", 0.3917, 0.0217, 0.8155], ["B", 0.4845, 0.7916, 0.607], ["O", 0.5128, 0.5099, 0.9657], ["B", 0.9322, 0.7206, 0.7311], ["O", 0.1482, 0.5796, 0.7538], ["O", 0.1341, 0.3854, 0.6562], ["B", 0.4042, 0.0444, 0.7652], ["O", 0.9683, 0.4535, 0.5948], ["O", 0.6507, 0.3063, 0.5925], ["O", 0.2489, 0.0105, 0.7139], ["O", 0.5356, 0.8597, 0.7495], ["O", 0.4209, 0.8225, 0.8516], ["O", 0.5602, 0.6002, 0.6768], ["O", 0.4577, 0.1324, 0.7427], ["B", 0.1908, 0.3232, 0.7973], ["B", 0.3591, 0.1871, 0.9432], ["B", 0.8914, 0.7682, 0.8281], ["B", 0.2402, 0.3559, 0.7134], ["B", 0.9634, 0.8289, 0.6838], ["O", 0.6082, 0.0401, 0.8735], ["O", 0.3656, 0.5992, 0.8313], ["O", 0.178, 0.4379, 0.7194], ["O", 0.4308, 0.7127, 0.7885], ["B", 0.9505, 0.1135, 0.6083], ["N", 0.8632, 0.8572, 0.8474], ["B", 0.7212, 0.0372, 0.8877], ["B", 0.1894, 0.9314, 0.9527], ["B", 0.6056, 0.2303, 0.7927], ["B", 0.4753, 0.4174, 0.9464], ["O", 0.4806, 0.9395, 0.9676], ["B", 0.5246, 0.7528, 0.7672], ["N", 0.0477, 0.7203, 0.7779], ["B", 0.9841, 0.4206, 0.8683], ["B", 0.9027, 0.7104, 0.7797], ["B", 0.0621, 0.6404, 0.7544], ["B", 0.3657, 0.4393, 0.6104], ["B", 0.6004, 0.9444, 0.6466], ["B", 0.265, 0.3951, 0.6609], ["O", 0.9771, 0.0141, 0.595], ["O", 0.0848, 0.2796, 0.916], ["B", 0.8444, 0.3629, 0.9624], ["B", 0.8148, 0.8885, 0.9073], ["B", 0.4533, 0.8307, 0.7271], ["O", 0.7834, 0.7531, 0.9202], ["B", 0.2071, 0.9911, 0.6563], ["N", 0.7193, 0.0471, 0.6571], ["O", 0.6225, 0.8252, 0.9666], ["O", 0.8343, 0.7255, 0.8025], ["N", 0.8518, 0.6706, 0.9654], ["B", 0.4862, 0.8124, 0.9636], ["O", 0.6487, 0.5749, 0.6351], ["O", 0.4381, 0.2344, 0.7006], ["B", 0.0263, 0.2455, 0.842], ["B", 0.911, 0.3235, 0.6086], ["O", 0.3107, 0.114, 0.5956], ["O", 0.261, 0.5258, 0.926], ["O", 0.7199, 0.3436, 0.7931], ["B", 0.7479, 0.1785, 0.644], ["B", 0.3441, 0.8598, 0.6456], ["O", 0.2725, 0.1345, 0.663], ["O", 0.1273, 0.3011, 0.822], ["O", 0.6272, 0.1828, 0.6329], ["O", 0.6753, 0.7005, 0.7176], ["N", 0.9928, 0.8432, 0.7125], ["O", 0.2321, 0.3669, 0.5958], ["N", 0.1366, 0.7981, 0.9665], ["B", 0.0757, 0.7934, 0.913], ["B", 0.5976, 0.1769, 0.6062], ["O", 0.1984, 0.3979, 0.9678], ["O", 0.1431, 0.2071, 0.78], ["O", 0.4612, 0.0545, 0.8401], ["O", 0.6189, 0.8291, 0.595], ["O", 0.2929, 0.7872, 0.67], ["B", 0.1165, 0.9665, 0.7247], ["O", 0.8196, 0.7441, 0.6761], ["O", 0.949, 0.533, 0.8674], ["B", 0.1648, 0.1771, 0.7539], ["N", 0.9765, 0.5084, 0.9651], ["O", 0.6107, 0.6946, 0.7643], ["N", 0.8258, 0.1601, 0.901], ["O", 0.2504, 0.2756, 0.7347], ["N", 0.4296, 0.3089, 0.9292], ["B", 0.1888, 0.8422, 0.7859], ["O", 0.7054, 0.3457, 0.9661], ["B", 0.9882, 0.6548, 0.958], ["N", 0.7263, 0.8956, 0.8861], ["O", 0.9906, 0.6313, 0.7304], ["B", 0.997, 0.9963, 0.8496], ["B", 0.1323, 0.8919, 0.8319], ["B", 0.3852, 0.1259, 0.7193], ["B", 0.9451, 0.1577, 0.911], ["B", 0.3355, 0.2346, 0.6832], ["O", 0.0168, 0.0101, 0.9642], ["O", 0.1884, 0.854, 0.5931], ["N", 0.9369, 0.0156, 0.9177], ["N", 0.3008, 0.0849, 0.963], ["O", 0.3578, 0.6958, 0.5938], ["N", 0.2414, 0.9123, 0.8122], ["N", 0.3557, 0.6693, 0.9672], ["O", 0.8521, 0.2372, 0.9667], ["B", 0.1418, 0.423, 0.9106], ["B", 0.065, 0.602, 0.8852], ["O", 0.5217, 0.0444, 0.5922], ["N", 0.472, 0.8482, 0.6334], ["N", 0.5009, 0.5013, 0.5948], ["O", 0.0968, 0.0325, 0.7472], ["O", 0.012, 0.16, 0.6335], ["B", 0.4655, 0.7303, 0.8429], ["B", 0.707, 0.7016, 0.745], ["B", 0.6436, 0.568, 0.6076], ["N", 0.3236, 0.7016, 0.7175], ["N", 0.8804, 0.1864, 0.5945], ["N", 0.8354, 0.7009, 0.7533], ["O", 0.775, 0.6302, 0.5938], ["B", 0.5312, 0.5433, 0.651], ["B", 0.3649, 0.5862, 0.8036], ["B", 0.6913, 0.6839, 0.6903], ["O", 0.013, 0.7586, 0.8336], ["O", 0.9878, 0.1178, 0.8547], ["B", 0.4999, 0.9715, 0.8558], ["O", 0.3008, 0.4569, 0.7899], ["O", 0.0692, 0.8946, 0.6641], ["O", 0.4794, 0.9211, 0.7043], ["N", 0.4727, 0.1006, 0.7914], ["B", 0.8439, 0.7027, 0.9377], ["O", 0.1306, 0.7493, 0.8932], ["B", 0.7272, 0.8375, 0.8591], ["B", 0.0123, 0.2806, 0.6445], ["B", 0.3548, 0.7969, 0.6944], ["O", 0.2847, 0.9087, 0.7641], ["B", 0.0258, 0.9918, 0.9359], ["N", 0.0929, 0.484, 0.8903], ["B", 0.2132, 0.5695, 0.73], ["B", 0.2689, 0.979, 0.6078], ["N", 0.1221, 0.934, 0.9267], ["N", 0.2884, 0.9502, 0.6364], ["B", 0.27, 0.5304, 0.9534], ["N", 0.8907, 0.3033, 0.6381], ["O", 0.9571, 0.6716, 0.927], ["O", 0.1302, 0.0091, 0.8438], ["N", 0.3815, 0.457, 0.6403]]}, "definitions": "The barrier for holes is the channel's valence edge less the insulator's, and that for electrons is the insulator's conduction edge less the channel's. By our own rule, the glass's valence edge passes over one filled level for every 20 anions, which in oxides usually puts it 0.2 to 0.7 eV under the highest, and with nitrogen can put it further. Its conduction edge passes over up to as many empty levels that are spread over fewer than ten atoms.", "run_times": ["r²SCAN and HSE06 on the channel's crystal (8 atoms): 8 s on 16 vCPUs (Intel Xeon).", "melt, quench and vibrations of the glass with PET-MAD, 6 runs (136 atoms): 3,403 to 3,578 s each on 4 vCPUs (AMD EPYC).", "r²SCAN relaxation of the glass in the DFT code, 6 runs (136 atoms): 225 to 454 s each on 16 vCPUs (AMD EPYC).", "levels of the glass in the DFT code, once with HSE06 and twice with dielectric-dependent PBE0, 6 runs (136 atoms): 219 to 426 s each on 16 vCPUs (AMD EPYC, Intel Xeon).", "melt and quench of the insulator on the channel with PET-MAD, 10 runs (312 atoms): 802 to 2,754 s each on 16 vCPUs (AMD EPYC, Intel Xeon).", "r²SCAN relaxation of the stack in the DFT code, 10 runs (408 atoms): 180 to 572 s each on 16 vCPUs (Intel Xeon)."]}